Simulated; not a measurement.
{"formula": "Hf", "space_group": "P6_3/mmc", "property": "dilute substitutional solute", "of": {"solute": "Ni"}, "method": {"name": "r²SCAN supercell, relaxed in a fixed cell and corrected for its strain", "program": "dft", "known_error": "In pure non-magnetic metals, plain r²SCAN missed 22 measured heats of solution by 0.13 eV on average and up to 0.5, 32 changes of volume by 0.6 Å³ and up to 3.8, with transition metals' the worst, and 18 bindings with a vacancy by 0.07 eV and up to 0.2, and all three heats at saturation were 0.3 to 0.7 eV too high."}, "notes": ["One atom of Ni took the place of one of Hf in a supercell of 48 atoms that repeats every 10.1 Å, and the atoms were relaxed in the fixed cell.", "No site between the atoms was calculated. Each relaxation kept its starting symmetry, so a lower form with less would have been missed. Zero-point motion and the entropy of vibrations are left out.", "The values leave out spin–orbit coupling."], "caution": "The crystal's structure or ground state is in some doubt; see the notes after the results.", "values": {"replaces": "Hf", "heat_of_solution_from_its_element_eV": 0.78, "heat_of_solution_at_saturation_eV": 1.78, "change_of_volume_Å3_per_solute_atom": -12.8}, "structure": {"cell": {"a": 3.198, "c": 5.047}, "sites": [["Hf", "2c", "1/3", "2/3", 0.25]], "relaxed_in": "r²SCAN", "starting_structure": "a measured one from the Crystallography Open Database"}, "ground_state": {"method": "r²SCAN", "program": "dft", "energy_above_hull_meV_per_atom": 0, "magnetic_order": "none"}, "notes_on_the_results": {"notes": ["Its heat of solution is 0.78 eV, counted from ferromagnetic fcc Ni (space group Fm-3m). At saturation the heat is 1.78 eV, with a chemical potential, counted from the element at 0 K, of −1.00 eV for Ni, in equilibrium with solid HfNi from the Materials Project. The higher that is, the less dissolves.", "Relaxing moves the nearest atoms: 12 Hf by 0.06 Å inwards on average. By the cell's stress and the host's bulk modulus, each atom of Ni would shrink the crystal by 12.8 Å³, or 57% of a mean atom's volume. For the fixed cell's strain, 0.03 eV has been taken off its energy there. The Ni has next to no moment.", "The remaining notes are on the crystal's structure and ground state.", "Learned potentials relaxed some other structures of this formula and put them higher, and DFT didn't calculate them, so one may still be lower."]}, "run_times": {"this_property": ["Choice of a supercell: 3 s on 16 vCPUs (Intel Xeon).", "r²SCAN single point, 3 runs (2 atoms, 3,888 k-points): 6 to 7 s each on 4 vCPUs (AMD EPYC), summing to 20 s.", "r²SCAN single point, 2 runs (48 atoms): 2.6 min (3×3×3 k-mesh, spin-polarised) and 3.5 min (162 k-points) on 16 vCPUs (AMD EPYC).", "r²SCAN relaxation in a fixed cell, 2 runs (48 atoms, 3×3×3 k-mesh): 1.7 min (5 steps) and 1.7 min (4 steps) on 16 vCPUs (AMD EPYC).", "Together these used 2.5 vCPU-hours.", "Its runs, timed or not, include those on the perfect crystal, but not any shared ones behind its elements' energies and its competing phases."]}}